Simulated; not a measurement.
{"formula": "Nb2CoPt", "space_group": "P4/mmm", "property": "optical response and colour of a metal", "method": {"name": "r²SCAN", "program": "dft", "known_error": "In our tests on 21 metals, its reflectance near 633 nm missed the measured one by 4 percentage points in the median, but by 19 to 28 in copper, TiN and AuAl₂, and in an earlier test by 38 in VN."}, "notes": ["The spectrum is that of independent particles, without local fields or spin–orbit coupling. The free electrons' damping isn't calculated, but taken as 0.1 eV. The transitions between bands are smeared by 0.1 eV, and their lifetimes, which would smooth peaks and dips, are left out.", "A reflectance is a flat surface's at normal incidence, and the colour is that of its mirror reflection in daylight. They and ε are means over polarisations. The film is free-standing and has that mean ε, and the sunlight is AM1.5G. The sphere is far smaller than the wavelength, and a value for a range is a mean over photon energy.", "These are the figures of the magnetic order that is given, and can change much with that order. The plasma energy and colour can be far off if the moments are false.", "The lowest plasmon is taken as the first energy at which ε₁ rises through zero with an ε₂ under 2, or under 5 if that zero is sharp. The strongest peak of energy loss can lie far higher. Over 8 eV ε₁ often grazes zero, so the plasmon can be many eV wide, and another zero could have counted. Its energy hasn't been tested against measurement.", "The remaining notes are on the crystal's structure and ground state.", "r²SCAN puts the magnetic metals Cr, Fe and Co too low in energy beside many of their compounds, so one that has been made can seem unstable, most of all where that element is among its competing phases.", "r²SCAN can give a metal moments that are too large, or that the real one lacks, and can choose the wrong order."], "structure": {"cell": {"a": 3.966, "c": 3.914}, "sites": [["Nb", "2e", 0, 0.5, 0.5], ["Co", "1a", 0, 0, 0], ["Pt", "1c", 0.5, 0.5, 0]], "relaxed_in": "r²SCAN", "starting_structure": "a calculated one from the Alexandria database"}, "values": {"unscreened_plasma_energy_of_free_electrons_eV": 5.88, "least_unscreened_plasma_energy_over_polarisations_eV": 5.05, "polarisation_of_plasmon_and_onset": "across c", "lowest_plasmon_eV": 14.3, "interband_onset_eV": null, "reflectance_percent": {"450 nm": 56, "550 nm": 61, "633 nm": 60, "650 nm": 62}, "permittivity_at_633_nm": {"ε1": -4.1, "ε2": 25}, "interband_ε2": {"0.5 eV": 49, "0.75 eV": 45, "1 eV": 49, "1.25 eV": 45, "1.5 eV": 35, "2 eV": 25, "3 eV": 19, "5 eV": 12}, "plasmonic_quality_−ε1/ε2_at_633_nm": 0.16, "colour_CIELAB": {"L*": 82, "a*": -2, "b*": 3, "C*": 4}, "sunlight_absorbed_by_an_opaque_piece_percent": 34, "daylight_through_a_10_nm_film_percent": 16, "width_of_hyperbolic_range_eV": 0.0, "absorption_of_a_small_sphere_in_water_um2_per_um3": {"400 to 700 nm": 12, "700 to 1350 nm": 3.6}, "mean_interband_ε2_from_800_to_2500_nm": 45}, "ground_state": {"method": "r²SCAN", "program": "dft", "energy_above_hull_meV_per_atom": 56, "magnetic_order": "antiferromagnetic"}, "notes_on_the_results": {"notes": ["The free electrons' plasma energy is 5.88 eV (6.3 across c and 5.0 along c). The plasmon is given for light polarised across c, where the crystal conducts best. With the transitions between bands, the lowest plasmon lies at 14.30 eV, where that polarisation's ε₁ rises through zero and ε₂, with the free electrons' part, is 1.5.", "For light polarised across c, the ε₂ of the transitions between bands is already over 1 at 0.3 eV, the lowest energy that is looked at, so no onset is given. A clear window, in which it stays under 1 just above the plasmon, is looked for only where the plasmon lies under 5 eV.", "At 633 nm, depending on the polarisation, it reflects 62% across c and 58% along c, a contrast of 4 points.", "The absorption of a small sphere of it in water has no strong, clear peak between 0.5 and 5 eV, but rises to 45 μm² per μm³ by 5 eV. The sphere's plasmon needs ε₁ near −3.5 and a small ε₂.", "From 2.55 eV to 3.32 eV, ε₁ is negative for one polarisation and positive for another, and that is the widest of several such stretches. But to count as hyperbolic it has to be larger in size than ε₂ in both, and no such range is 0.05 eV wide. Within that stretch it comes nearest at 2.80 eV, where ε is −5.0 + 21i across c and 2.7 + 17i along c."]}, "run_times": {"this_property": ["r²SCAN single point with independent-particle optics (8 atoms, 810 k-points, 405-point k-mesh for the optics, 142 bands, k·p interpolation between the k-points, spin-polarised): 3.4 min on 4 vCPUs (Intel Xeon)."]}}